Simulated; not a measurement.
{"formula": "CrCo2InC", "space_group": "P4/mmm", "property": "magnetic ground state among collinear orders", "method": {"name": "r²SCAN", "program": "dft", "known_error": "On metals of V to Ni other than oxides and halides in our tests, it told rightly whether a magnet has a net moment or is an antiferromagnet in 82 of 96, made strong magnets' net moments 14% too large on average, and gave moments to 13 of 22 that have no magnetic order. Its competing phases and elements may have used any of our builds. Put on one zero, their energies agreed within 0.13 meV per atom in nine of ten, but about one magnetic run in fifty ended in another state."}, "notes": ["The moments are spins alone, and a site's is that within a sphere whose radius is about 0.4 of its atom's shortest bond.", "Moments that are too large can reverse the polarisation's sign, as they do in iron.", "r²SCAN puts the magnetic metals Cr, Fe and Co too low in energy beside many of their compounds, so one that has been made can seem unstable, most of all where that element is among its competing phases.", "In our tests r²SCAN made most magnetic metals' net moments too large, a few by over half. A weak moment can be several times too large, and even a large one may not be real."], "caution": "Some of these results are doubtful; see the notes after them.", "values": {"magnetic_order": "ferromagnetic", "kind_of_order_is_decided_in_this_method": true, "net_moment_μB_per_formula_unit": 4.11, "magnetisation_T": 0.81, "site_moments_μB": {"Cr": 1.94, "Co": 0.99, "In": -0.07, "C": -0.13}, "spin_polarisation_at_fermi_level_percent": -8, "list_of_orders": [{"order": "parallel spins", "energy_meV_per_magnetic_atom": 0}, {"order": "spins opposed in half of the Co–Co pairs at 2.75 Å and 1/4 of the Co–Cr pairs at 2.75 Å", "energy_meV_per_magnetic_atom": 37}, {"order": "spins opposed in half of the Co–Co pairs at 2.75 Å and half of the Co–Cr pairs at 2.75 Å", "energy_meV_per_magnetic_atom": 46}, {"order": "Co opposed to Cr (spins opposed in none of the Co–Co pairs at 2.75 Å and all of the Co–Cr pairs at 2.75 Å)", "energy_meV_per_magnetic_atom": 65}, {"order": "spins opposed in all of the Co–Co pairs at 2.75 Å and half of the Co–Cr pairs at 2.75 Å", "energy_meV_per_magnetic_atom": 104}]}, "structure": {"cell": {"a": 3.89, "c": 3.899}, "sites": [["Cr", "1a", 0, 0, 0], ["Co", "2e", 0, 0.5, 0.5], ["In", "1c", 0.5, 0.5, 0], ["C", "1b", 0, 0, 0.5]], "relaxed_in": "r²SCAN", "starting_structure": "a calculated one from the Alexandria database"}, "ground_state": {"method": "r²SCAN", "program": "dft", "energy_above_hull_meV_per_atom": 102}, "notes_on_the_results": {"notes": ["By their coarse meshes of k-points, the list's energies can be several meV off.", "The polarisation is averaged over about 0.1 eV, and is negative since it favours the minority spin.", "This is the lowest state found from 16 collinear starts. The list's distances and energies, per Cr or Co atom, are from rougher runs with fewer k-points, on the structure relaxed from parallel spins. With the two compared states relaxed and with the full k-points, the best other state (spins opposed in half of the Co–Co pairs at 2.75 Å and half of Co–Cr at 2.75 Å) lies 34 meV per Cr or Co atom higher. The list leaves out further states, from +52 up."]}}